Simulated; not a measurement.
{"formula": "SrRhGe", "space_group": "P2_13", "property": "plasma frequency and Fermi velocity", "method": {"name": "r²SCAN", "program": "The DFT code and BoltzTraP2 26.3.1", "known_error": "In our tests on 28 metals, its plasma frequencies missed the measured ones by 13% in the median and were mostly too high, most of all in the magnets Fe and FeSn, at 1.7 and 2.6 times the measured."}, "notes": ["BoltzTraP2 interpolated the bands from 48 irreducible k-points. The sums over the Fermi surface are at 300 K, without spin–orbit coupling. The plasma frequency is Drude's, unscreened. All electrons are taken to have one mean free path λ, which isn't calculated. Correlations that make electrons heavier are left out."], "structure": {"cell": {"a": 6.585}, "sites": [["Sr", "4a", 0.1075, 0.1075, 0.1075], ["Rh", "4a", 0.8368, 0.8368, 0.8368], ["Ge", "4a", 0.4084, 0.4084, 0.4084]], "relaxed_in": "r²SCAN", "starting_structure": "a calculated one from the Alexandria database"}, "values": {"plasma_frequency_eV": 3.54, "rms_fermi_velocity_1e5_m_per_s": 3.77, "resistivity_times_mean_free_path_1e-16_ohm_m2": 16.1}, "ground_state": {"method": "r²SCAN", "program": "dft", "energy_above_hull_meV_per_atom": 49, "magnetic_order": "none"}, "notes_on_the_results": {"notes": ["On their own k-mesh, these sums have 0.80 states per eV and atom at the Fermi level.", "The remaining notes are on the crystal's structure and ground state.", "The crystal lies 49 meV per atom above another structure of this formula, one from OQMD in space group P4/nmm."]}, "run_times": {"this_property": ["r²SCAN single point with band energies (12 atoms, 250 k-points, bands at 22 k-points): 34 s on 4 vCPUs (Intel Xeon).", "r²SCAN single point with band energies, 2 runs (12 atoms, 250 k-points): 17 s (bands at 48 k-points) and 47 s (bands at 320 k-points) on 16 vCPUs (Intel Xeon).", "BoltzTraP2, band interpolation and Boltzmann transport, 2 runs (12 atoms, 6 bands): 3 s (22 irreducible k-points) and 3 s (48 irreducible k-points) on 4 vCPUs (Intel Xeon).", "Together these used 20 vCPU-minutes."]}}